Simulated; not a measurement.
{"material": "monolayer MoS₂ on ZrSiSe", "family": "contacts to monolayer semiconductors", "design": {"channel": "MoS2", "contact": "ZrSiSe", "face": null}, "system": "monolayer MoS₂ on ZrSiSe", "channel": "MoS₂", "contact": "ZrSiSe", "contact_structure": "ZrSiS type", "contact_face": "(001)", "method": "One unstrained sheet on a slab of the contact, relaxed in r²SCAN+rVV10 by our DFT code, with 0.1 eV of Gaussian smearing, from a structure that the learned potential PET-MAD had chosen and relaxed. The free sheet's HSE06 band edges, with spin–orbit shifts from r²SCAN in VASP, are placed by the electrostatic potential at the sheet's innermost atoms. The values are the cells' weighted mean.", "check_against_measurements": {"summary": "Against published spectra of 18 monolayers on clean conductors (such as those of Bruix et al.), hole barriers were 0.20 eV off (root mean square, and 0.64 at worst), and the change from one channel to another 0.13 eV off, while three monolayer transistors' electron barriers (Xing et al. and Liu et al.) were 0.16 to 0.63 eV under the calculated ones. The change from one contact to another is much less sure: in those spectra it was 0.23 eV off, no better than predicting no change (0.20), and in devices, mostly of thicker flakes that were calculated as one sheet, it was 0.34 eV off against 0.42, a gain that rests on one laboratory's series, with only 5 of 14 large calculated changes measured at half their size or more. One more measured contact gave no result, as its relaxation didn't settle. A later comparison, with one spectrum each of MoSSe, WSSe, PtTe₂, phosphorene, arsenene and PbI₂ (such as that of Sakano et al.), was worse: their hole barriers were 0.38 eV off (0.73 for phosphorene), and a change of channel 0.41 eV, against 0.73 for predicting none. Beyond those, only the dichalcogenides of Mo and W, PtSe₂, InSe and GaSe were compared. The other properties, the metallic compounds and most of the other contacts weren't.", "properties": {"electron barrier": {"bar": "missed, with an error of 0.23 eV in a change of contact in spectra, against 0.20 for predicting no change, though it met the bar in devices and, over all the spectra, for a change of channel", "least_change_taken_as_resolved": "0.45 eV"}, "hole barrier": {"bar": "missed, with an error of 0.23 eV in a change of contact in spectra, against 0.20 for predicting no change, though it met the bar in devices and, over all the spectra, for a change of channel", "least_change_taken_as_resolved": "0.45 eV"}}, "failed": {"a barrier's change between two contacts, against spectra": "an error in a change of 0.23 eV, against a bar of 0.40 and 0.20 for predicting no change, though it beat that against devices"}}, "limits": "This is an ideal, clean and static contact to an undoped sheet, unlike a metal that is evaporated straight onto one. The free sheet's edges are moved rigidly, which leaves out the contact's screening of the gap and the mixing of their states. Barriers read from transistors can be far lower. Only pure Fe, Co and Ni have spin, and no charge density wave is looked for, though a contact's free top layer can relax into one. The sheet can shift one thin slab's work function by up to about 0.3 eV.", "definitions": "The electron barrier is the sheet's conduction edge less the Fermi level, and the hole barrier the Fermi level less its valence edge. The spacing is between the two facing planes of atoms. The work of separation parts the two without letting either relax.", "free_sheet": {"structure": "2H", "lattice_A": [3.172, 3.172], "ionisation_energy_eV": 6.305, "electron_affinity_eV": 4.228}, "values": {"electron_barrier_eV": 0.804, "hole_barrier_eV": 1.274, "work_function_of_slab_underside_eV": 4.911, "vacuum_level_change_on_adding_sheet_eV": 0.126, "rigid_work_of_separation_J_per_m2": 0.295, "spacing_between_outer_planes_A": 3.375}, "cells": [{"contact_thickness": "2 layers", "contact_strains": [0.0201, -0.0184], "area_A2": 130.73, "weight": 1, "values": {"electron_barrier_eV": 0.804, "hole_barrier_eV": 1.274, "work_function_of_slab_underside_eV": 4.911, "vacuum_level_change_on_adding_sheet_eV": 0.126, "rigid_work_of_separation_J_per_m2": 0.295, "spacing_between_outer_planes_A": 3.375}, "largest_force_eV_per_A": 0.011, "structure_from_learned_potential": {"cell_A": [[-3.172, 10.989, 0.0], [-11.103, -2.747, 0.0], [0.0, 0.0, 35.75]], "symbols": ["Mo", "S", "S", "Mo", "S", "S", "Mo", "S", "S", "Mo", "S", "S", "Mo", "S", "S", "Mo", "S", "S", "Mo", "S", "S", "Mo", "S", "S", "Mo", "S", "S", "Mo", "S", "S", "Mo", "S", "S", "Mo", "S", "S", "Mo", "S", "S", "Mo", "S", "S", "Mo", "S", "S", "Se", "Se", "Se", "Se", "Se", "Se", "Se", "Se", "Se", "Se", "Zr", "Zr", "Zr", "Zr", "Zr", "Zr", "Zr", "Zr", "Zr", "Zr", "Si", "Si", "Si", "Si", "Si", "Si", "Si", "Si", "Si", "Si", "Si", "Si", "Si", "Si", "Si", "Si", "Si", "Si", "Si", "Si", "Zr", "Zr", "Zr", "Zr", "Zr", "Zr", "Zr", "Zr", "Zr", "Zr", "Se", "Se", "Se", "Se", "Se", "Se", "Se", "Se", "Se", "Se", "Se", "Se", "Se", "Se", "Se", "Se", "Se", "Se", "Se", "Se", "Zr", "Zr", "Zr", "Zr", "Zr", "Zr", "Zr", "Zr", "Zr", "Zr", "Si", "Si", "Si", "Si", "Si", "Si", "Si", "Si", "Si", "Si", "Si", "Si", "Si", "Si", "Si", "Si", "Si", "Si", "Si", "Si", "Zr", "Zr", "Zr", "Zr", "Zr", "Zr", "Zr", "Zr", "Zr", "Zr", "Se", "Se", "Se", "Se", "Se", "Se", "Se", "Se", "Se", "Se"], "positions_A": [[-22.23, 6.436, 27.182], [-22.238, 8.266, 28.742], [-22.22, 8.275, 25.633], [-23.816, 9.183, 27.175], [-23.826, 11.012, 28.735], [-23.8, 11.021, 25.628], [-25.401, 11.929, 27.167], [-25.412, 13.758, 28.728], [-25.386, 13.766, 25.618], [-19.058, 6.432, 27.194], [-19.051, 8.268, 28.746], [-19.062, 8.257, 25.636], [-20.642, 9.181, 27.194], [-20.642, 11.015, 28.75], [-20.645, 11.009, 25.637], [-22.228, 11.93, 27.192], [-22.233, 13.762, 28.75], [-22.23, 13.761, 25.636], [-23.816, 14.678, 27.187], [-23.822, 16.509, 28.746], [-23.813, 16.514, 25.634], [-15.886, 6.434, 27.167], [-15.879, 8.266, 28.721], [-15.895, 8.267, 25.609], [-17.473, 9.18, 27.176], [-17.461, 11.015, 28.728], [-17.486, 11.011, 25.619], [-19.059, 11.927, 27.186], [-19.047, 13.764, 28.736], [-19.072, 13.753, 25.629], [-20.646, 14.673, 27.192], [-20.635, 16.511, 28.742], [-20.653, 16.498, 25.635], [-12.712, 6.433, 27.161], [-12.722, 8.262, 28.722], [-12.7, 8.269, 25.609], [-14.299, 9.18, 27.157], [-14.306, 11.01, 28.716], [-14.29, 11.014, 25.601], [-15.886, 11.927, 27.156], [-15.888, 13.758, 28.714], [-15.883, 13.762, 25.598], [-17.472, 14.675, 27.16], [-17.47, 16.506, 28.716], [-17.476, 16.51, 25.601], [-6.186, 9.073, 22.142], [-4.12, 6.047, 22.142], [-2.057, 3.02, 22.148], [0.001, -0.002, 22.153], [-9.195, 7.137, 22.15], [-7.137, 4.121, 22.155], [-5.078, 1.104, 22.148], [-12.216, 5.218, 22.146], [-10.154, 2.193, 22.142], [-8.087, -0.832, 22.142], [-6.659, 6.592, 21.025], [-4.598, 3.572, 21.026], [-2.536, 0.551, 21.025], [-3.646, 8.518, 21.025], [-9.672, 4.668, 21.025], [-7.611, 1.647, 21.025], [-5.549, -1.375, 21.026], [-1.583, 5.493, 21.025], [-10.624, -0.278, 21.026], [-11.734, 7.689, 21.026], [-5.154, 7.554, 18.87], [-3.092, 4.532, 18.871], [-1.03, 1.51, 18.871], [-13.243, 6.73, 18.871], [-8.167, 5.631, 18.871], [-6.106, 2.609, 18.871], [-4.044, -0.412, 18.871], [-11.181, 3.708, 18.87], [-9.119, 0.686, 18.87], [-10.229, 8.652, 18.871], [-7.693, 8.103, 18.88], [-5.632, 5.081, 18.88], [-3.57, 2.06, 18.88], [-4.68, 10.027, 18.879], [-10.706, 6.179, 18.88], [-8.645, 3.158, 18.88], [-6.583, 0.136, 18.88], [-2.618, 7.004, 18.879], [-11.658, 1.234, 18.879], [-9.596, -1.788, 18.88], [-6.186, 9.066, 16.717], [-4.124, 6.044, 16.717], [-2.062, 3.022, 16.717], [0.0, 0.0, 16.717], [-9.2, 7.143, 16.717], [-7.138, 4.121, 16.717], [-5.076, 1.099, 16.717], [-12.213, 5.22, 16.717], [-10.151, 2.198, 16.717], [-8.089, -0.824, 16.717], [-6.662, 6.594, 15.678], [-4.6, 3.572, 15.678], [-2.538, 0.55, 15.678], [-3.648, 8.517, 15.678], [-9.676, 4.67, 15.678], [-7.614, 1.648, 15.678], [-5.552, -1.374, 15.678], [-1.586, 5.495, 15.678], [-10.627, -0.275, 15.678], [-11.738, 7.692, 15.678], [-6.186, 9.066, 13.49], [-4.124, 6.044, 13.49], [-2.062, 3.022, 13.49], [0.0, 0.0, 13.49], [-9.2, 7.143, 13.49], [-7.138, 4.121, 13.49], [-5.076, 1.099, 13.49], [-12.213, 5.22, 13.49], [-10.151, 2.198, 13.49], [-8.089, -0.824, 13.49], [-6.662, 6.594, 12.451], [-4.6, 3.572, 12.451], [-2.538, 0.55, 12.451], [-3.648, 8.517, 12.451], [-9.676, 4.67, 12.451], [-7.614, 1.648, 12.451], [-5.552, -1.374, 12.451], [-1.586, 5.495, 12.451], [-10.627, -0.275, 12.451], [-11.738, 7.692, 12.451], [-5.155, 7.555, 10.289], [-3.093, 4.533, 10.289], [-1.031, 1.511, 10.289], [-13.244, 6.731, 10.289], [-8.169, 5.632, 10.289], [-6.107, 2.61, 10.289], [-4.045, -0.412, 10.289], [-11.182, 3.709, 10.289], [-9.12, 0.687, 10.289], [-10.231, 8.654, 10.289], [-7.693, 8.104, 10.289], [-5.631, 5.082, 10.289], [-3.569, 2.06, 10.289], [-4.679, 10.028, 10.289], [-10.706, 6.181, 10.289], [-8.644, 3.159, 10.289], [-6.582, 0.137, 10.289], [-2.617, 7.006, 10.289], [-11.658, 1.236, 10.289], [-9.596, -1.786, 10.289], [-6.186, 9.066, 8.137], [-4.124, 6.044, 8.137], [-2.062, 3.022, 8.137], [0.0, 0.0, 8.137], [-9.2, 7.143, 8.137], [-7.138, 4.121, 8.137], [-5.076, 1.099, 8.137], [-12.213, 5.22, 8.137], [-10.151, 2.198, 8.137], [-8.089, -0.824, 8.137], [-6.662, 6.594, 7.0], [-4.6, 3.572, 7.0], [-2.538, 0.55, 7.0], [-3.648, 8.517, 7.0], [-9.676, 4.67, 7.0], [-7.614, 1.648, 7.0], [-5.552, -1.374, 7.0], [-1.586, 5.495, 7.0], [-10.627, -0.275, 7.0], [-11.738, 7.692, 7.0]]}, "structure_after_dft": {"cell_A": [[-3.172, 10.989, 0.0], [-11.103, -2.747, 0.0], [0.0, 0.0, 35.75]], "symbols": ["Mo", "S", "S", "Mo", "S", "S", "Mo", "S", "S", "Mo", "S", "S", "Mo", "S", "S", "Mo", "S", "S", "Mo", "S", "S", "Mo", "S", "S", "Mo", "S", "S", "Mo", "S", "S", "Mo", "S", "S", "Mo", "S", "S", "Mo", "S", "S", "Mo", "S", "S", "Mo", "S", "S", "Se", "Se", "Se", "Se", "Se", "Se", "Se", "Se", "Se", "Se", "Zr", "Zr", "Zr", "Zr", "Zr", "Zr", "Zr", "Zr", "Zr", "Zr", "Si", "Si", "Si", "Si", "Si", "Si", "Si", "Si", "Si", "Si", "Si", "Si", "Si", "Si", "Si", "Si", "Si", "Si", "Si", "Si", "Zr", "Zr", "Zr", "Zr", "Zr", "Zr", "Zr", "Zr", "Zr", "Zr", "Se", "Se", "Se", "Se", "Se", "Se", "Se", "Se", "Se", "Se", "Se", "Se", "Se", "Se", "Se", "Se", "Se", "Se", "Se", "Se", "Zr", "Zr", "Zr", "Zr", "Zr", "Zr", "Zr", "Zr", "Zr", "Zr", "Si", "Si", "Si", "Si", "Si", "Si", "Si", "Si", "Si", "Si", "Si", "Si", "Si", "Si", "Si", "Si", "Si", "Si", "Si", "Si", "Zr", "Zr", "Zr", "Zr", "Zr", "Zr", "Zr", "Zr", "Zr", "Zr", "Se", "Se", "Se", "Se", "Se", "Se", "Se", "Se", "Se", "Se"], "positions_A": [[-22.23, 6.44, 27.062], [-22.239, 8.269, 28.622], [-22.219, 8.278, 25.515], [-23.816, 9.186, 27.054], [-23.826, 11.015, 28.614], [-23.798, 11.024, 25.508], [-25.4, 11.932, 27.044], [-25.412, 13.76, 28.605], [-25.382, 13.768, 25.496], [-19.056, 6.433, 27.08], [-19.049, 8.269, 28.631], [-19.062, 8.256, 25.52], [-20.641, 9.182, 27.078], [-20.641, 11.015, 28.633], [-20.644, 11.009, 25.518], [-22.227, 11.932, 27.074], [-22.233, 13.763, 28.632], [-22.227, 13.764, 25.517], [-23.814, 14.681, 27.069], [-23.823, 16.511, 28.628], [-23.811, 16.517, 25.516], [-15.885, 6.434, 27.047], [-15.874, 8.267, 28.6], [-15.897, 8.265, 25.486], [-17.471, 9.18, 27.059], [-17.457, 11.015, 28.61], [-17.488, 11.009, 25.501], [-19.058, 11.927, 27.071], [-19.042, 13.764, 28.62], [-19.074, 13.751, 25.514], [-20.644, 14.674, 27.079], [-20.63, 16.512, 28.627], [-20.655, 16.495, 25.52], [-12.71, 6.435, 27.036], [-12.722, 8.263, 28.597], [-12.697, 8.272, 25.484], [-14.298, 9.181, 27.032], [-14.304, 11.01, 28.592], [-14.291, 11.017, 25.476], [-15.885, 11.928, 27.034], [-15.885, 13.758, 28.59], [-15.884, 13.763, 25.473], [-17.472, 14.676, 27.039], [-17.465, 16.507, 28.593], [-17.477, 16.509, 25.476], [-6.187, 9.078, 22.121], [-4.12, 6.051, 22.121], [-2.057, 3.024, 22.127], [-0.001, 0.001, 22.131], [-9.196, 7.132, 22.131], [-7.138, 4.121, 22.136], [-5.08, 1.109, 22.13], [-12.219, 5.218, 22.126], [-10.155, 2.19, 22.118], [-8.088, -0.838, 22.121], [-6.662, 6.594, 21.007], [-4.601, 3.574, 21.006], [-2.539, 0.554, 21.006], [-3.649, 8.52, 21.007], [-9.675, 4.668, 21.006], [-7.613, 1.647, 21.008], [-5.551, -1.374, 21.007], [-1.587, 5.494, 21.007], [-10.627, -0.279, 21.007], [-11.737, 7.688, 21.006], [-5.155, 7.556, 18.856], [-3.093, 4.534, 18.856], [-1.031, 1.511, 18.856], [-13.245, 6.731, 18.856], [-8.168, 5.631, 18.857], [-6.108, 2.61, 18.857], [-4.046, -0.411, 18.857], [-11.183, 3.708, 18.856], [-9.12, 0.686, 18.856], [-10.23, 8.653, 18.857], [-7.693, 8.105, 18.872], [-5.631, 5.083, 18.872], [-3.569, 2.062, 18.871], [-4.679, 10.029, 18.871], [-10.706, 6.18, 18.871], [-8.644, 3.158, 18.872], [-6.582, 0.137, 18.872], [-2.617, 7.006, 18.871], [-11.658, 1.236, 18.871], [-9.596, -1.787, 18.871], [-6.186, 9.066, 16.706], [-4.124, 6.044, 16.706], [-2.062, 3.022, 16.706], [0.0, 0.0, 16.706], [-9.2, 7.143, 16.706], [-7.138, 4.121, 16.706], [-5.076, 1.099, 16.706], [-12.213, 5.22, 16.706], [-10.151, 2.198, 16.706], [-8.089, -0.824, 16.706], [-6.662, 6.594, 15.684], [-4.6, 3.572, 15.684], [-2.538, 0.55, 15.684], [-3.648, 8.517, 15.684], [-9.676, 4.67, 15.684], [-7.614, 1.648, 15.684], [-5.552, -1.374, 15.684], [-1.586, 5.495, 15.684], [-10.627, -0.275, 15.684], [-11.738, 7.692, 15.684], [-6.186, 9.066, 13.565], [-4.124, 6.044, 13.565], [-2.062, 3.022, 13.565], [0.0, 0.0, 13.565], [-9.2, 7.143, 13.565], [-7.138, 4.121, 13.565], [-5.076, 1.099, 13.565], [-12.213, 5.22, 13.565], [-10.151, 2.198, 13.565], [-8.089, -0.824, 13.565], [-6.662, 6.594, 12.544], [-4.6, 3.572, 12.544], [-2.538, 0.55, 12.544], [-3.648, 8.517, 12.544], [-9.676, 4.67, 12.544], [-7.614, 1.648, 12.544], [-5.552, -1.374, 12.544], [-1.586, 5.495, 12.544], [-10.627, -0.275, 12.544], [-11.738, 7.692, 12.544], [-5.155, 7.555, 10.386], [-3.093, 4.533, 10.386], [-1.031, 1.511, 10.386], [-13.244, 6.731, 10.386], [-8.169, 5.632, 10.386], [-6.107, 2.61, 10.386], [-4.045, -0.412, 10.386], [-11.182, 3.709, 10.386], [-9.12, 0.687, 10.386], [-10.231, 8.654, 10.386], [-7.693, 8.104, 10.386], [-5.631, 5.082, 10.386], [-3.569, 2.06, 10.386], [-4.679, 10.028, 10.386], [-10.706, 6.181, 10.386], [-8.644, 3.159, 10.386], [-6.582, 0.137, 10.386], [-2.617, 7.006, 10.386], [-11.658, 1.236, 10.386], [-9.596, -1.786, 10.386], [-6.186, 9.066, 8.244], [-4.124, 6.044, 8.244], [-2.062, 3.022, 8.244], [0.0, 0.0, 8.244], [-9.2, 7.143, 8.244], [-7.138, 4.121, 8.244], [-5.076, 1.099, 8.244], [-12.213, 5.22, 8.244], [-10.151, 2.198, 8.244], [-8.089, -0.824, 8.244], [-6.662, 6.594, 7.12], [-4.6, 3.572, 7.12], [-2.538, 0.55, 7.12], [-3.648, 8.517, 7.12], [-9.676, 4.67, 7.12], [-7.614, 1.648, 7.12], [-5.552, -1.374, 7.12], [-1.586, 5.495, 7.12], [-10.627, -0.275, 7.12], [-11.738, 7.692, 7.12]]}}], "run_times": ["starting structure from the learned potential PET-MAD (165 atoms): 69 s on 16 vCPUs (AMD EPYC).", "r²SCAN+rVV10 relaxation in our DFT code (165 atoms): 1,918 s on 60 vCPUs (AMD EPYC).", "r²SCAN+rVV10 single point in our DFT code (165 atoms): 277 s on 60 vCPUs (AMD EPYC).", "r²SCAN+rVV10 single points on the whole and its two parts in our DFT code (165 atoms): 171 s on 60 vCPUs (AMD EPYC)."]}